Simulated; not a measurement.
{"formula": "ZnInGaO4", "space_group": "R3m", "property": "a calculation that gave no result", "of": {"calculation": "a search for hops in a learned potential", "settings": {"ion": "O", "by": "interstitial"}}, "method": {"name": "a search for hops in a learned potential, for the crystal as relaxed in r²SCAN", "program": "UPET 0.3.1, and the DFT code"}, "notes": ["The remaining notes are on the crystal's structure and ground state.", "The gap of an oxide of Zn, Cd, In or tetravalent Sn in r²SCAN is often half the real one."], "structure": {"cell": {"a": 3.311, "c": 25.763}, "sites": [["Zn", "3a", 0, 0, 0], ["In", "3a", 0, 0, 0.2157], ["Ga", "3a", 0, 0, 0.4316], ["O", "3a", 0, 0, 0.0978], ["O", "3a", 0, 0, 0.3553], ["O", "3a", 0, 0, 0.5074], ["O", "3a", 0, 0, 0.9235]], "relaxed_in": "r²SCAN", "starting_structure": "a calculated one from the Materials Project"}, "ground_state": {"method": "r²SCAN", "program": "dft", "energy_above_hull_meV_per_atom": 22, "magnetic_order": "none"}, "notes_on_the_results": {"notes": ["No barrier is given for interstitial O, since the search in the learned potential failed to reach the saddle of a hop that may decide the barrier, and a second search, in PET-OMat, gave no sound path either. So DFT had no sound path to calculate. The search ran in the learned potential PET-MAD, in a supercell of 112 atoms that repeats every 11.5 Å, with the crystal's lattice held. The interstitial and its saddles were then relaxed again in a cell of 224 atoms (13.2 Å), whose energies are given. The potential has no notion of charge. The interstitial can rest in several forms. Form A is at (0.10, 0.21, 0.33), with 2 Zn at 1.94 Å and 1 O at 1.45 Å. Form B, which is 0.10 eV higher, is at (0.43, 0.21, 0.28), with 1 Zn at 1.93 Å, 1 In at 2.11 Å and 1 O at 1.45 Å. Form C, which is 0.41 eV higher, is at (0.07, 0.54, 0.18), with 2 In at 2.09 Å and 1 O at 1.43 Å. Form D, which is 0.70 eV higher, is at (0.08, 0.16, 0.12), with 1 Ga at 1.84 Å and 1 O at 1.45 Å. Energies are counted from the interstitial's lowest form. The interstitial's lowest hops are one from form B to form B, in which 2 atoms move together, by 0.83 and 0.83 Å, with its saddle at 0.23 eV; one from form A to form A, in which 2 atoms move together, by 0.87 and 0.87 Å, at 0.58 eV; one from form C to form C, in which 2 atoms move together, by 0.77 and 0.77 Å, at 0.89 eV; one from form B to form B, in which 2 atoms move together, by 2.75 and 0.83 Å, at 1.23 eV in the smaller cell; another from form B to form B, in which 2 atoms move together, by 2.75 and 0.83 Å, at 1.23 eV in the smaller cell. A saddle that is given only for the smaller cell couldn't be followed into the larger. Of 40 candidate hops, 16 were followed to a saddle. As the potential relaxes them, without DFT, the hops that it followed to a saddle cross the crystal in the ab plane at 1.23 eV, which is at best an upper limit. That figure doesn't count as a value. Halfway along, and roughly relaxed by the potential in the smaller cell, one hop whose saddle wasn't reached lies at 0.28 eV (though its saddle is probably over 0.43). The search broke down there, so that is no result. Every barrier, place, length and energy here, but the perfect crystal's, comes from structures that the learned potential relaxed and DFT didn't. Fixed settings of the search for hops, unless a run says otherwise: BFGS relaxes the defect's forms to 0.015 eV/Å or for 150 steps, whichever comes first. A band starts with 5 to 9 images between its ends, and has springs of 1 eV/Å² and the improved tangent. FIRE moves it to 0.3 eV/Å or for 25 steps, and then, with its top image climbing and looser limits for the others, to 0.04 eV/Å or for 80 steps. A band that passes a resting place is split there. A top image that hasn't settled is then moved on its own, by BFGS. A hop is given up if its ends relax to other places, if over 0.12 eV/Å is left on its top image, or if an atom jumps over 2.2 Å between images. In a larger cell BFGS relaxes each form and saddle to 0.01 eV/Å or for 110 steps, with a saddle kept from moving along its band. Any band still running 120 minutes into the search is stopped, and so is any relaxation at 180 minutes. Within one search, any second potential only recalculates the energies, with no atom moved, and its figures aren't given here."]}, "run_times": {"this_calculation": ["The learned potential PET-MAD, relaxations and nudged elastic bands for an interstitial's hops (113 atoms, at least 16 paths, minima and saddles relaxed again with 225 atoms): 2.1 h on 16 vCPUs (AMD EPYC).", "The learned potential PET-OMat, relaxations and nudged elastic bands for an interstitial's hops (113 atoms, at least 22 paths, minima and saddles relaxed again with 225 atoms): 85 min on 16 vCPUs (AMD EPYC).", "Together these used 56 vCPU-hours."]}}